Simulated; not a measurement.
{"material": "amorphous SiO₂/largely crystalline HfO₂ with an oxide layer of 50% Cs and 50% Tl", "family": "dipole layers between amorphous silica and largely crystalline hafnia", "design": {"dopant": "Tl", "codopant": "Cs", "share": 50}, "added_cations_1e14_per_cm2": {"Cs": 3.63, "Tl": 3.63}, "method": "Learned potentials made this structure. NEP89 quenched the two films, and PET-MAD relaxed them, and then, with every mass set to 25 u, melted the middle of the stack at 5000 K, held it at 3200 K for 4.5 ps, cooled it to 1400 K in 9 ps and then to 100 K, and relaxed it. r²SCAN at 500 eV (PAW, Γ point, dipole correction) then relaxed it for up to 12 steps, towards 0.12 eV/Å. Atoms tagged 0 stayed where the potentials put them, and those tagged 2 moved as one body. The undoped stacks' and crystalline oxides' values were calculated beforehand in the DFT code, with the same PAW files. A threshold shift is the vacuum step of a blank, which is the same stack with a layer of HfO₂, less this stack's.", "check_against_measurements": "This method missed its check: for six elements, differences between mean shifts were 0.32 V off, where 0.25 was allowed and predicting no change gives 0.44. That supports a large change's direction, and not its size. The other quantities are unchecked. No measured shift was compared for Cs. No measured shift was compared for Tl.", "limits": "There is no silicon channel, gate metal or fixed charge, and the layer was put at the interface by hand. The potentials have no explicit long-range electrostatics. PET-MAD's energies favour large dipoles more than r²SCAN's do, so it probably exaggerates differences between layers. The slab's free faces can set its gap. The melt's height is fixed by an assumed volume for each oxide, which the added thickness mostly repeats.", "note": "This is one small glass. Its step scatters from glass to glass by 0.6 to 1.2 V, depending on the layer, so only the mean of many is a prediction. A state's shares are as the DFT code divides it among the atoms, and another division would give other shares.", "zero_of_the_shifts": "The blank only adds HfO₂ to HfO₂, which should shift nothing, yet its vacuum step lies 0.26 ± 0.05 V from that of the stack with no layer, for an unknown cause. So the zero of these shifts is unsure by about that much, and those from the blank were mostly more negative than the measured ones.", "threshold_shift_of_all_cells_V": {"mean": -1.722, "standard_error": 0.103, "cells": 122, "mean_from_the_stack_with_no_layer": -1.457}, "r2SCAN": {"vacuum_step_hafnia_less_silica_eV": -0.998, "slab_gap_eV": 3.425, "highest_filled_state_shares": {"Si": 0.03, "O": 0.62, "Hf": 0.01, "Cs": 0.01, "Tl": 0.33}, "lowest_empty_state_shares": {"Si": 0.0, "O": 0.33, "Hf": 0.08, "Cs": 0.05, "Tl": 0.53}, "threshold_shift_V": -0.628, "largest_force_left_eV_per_angstrom": 0.109, "dopants": {"Cs": {"effective_coordination_number": 5.56, "oxygen_bond_angstrom": 3.162, "share_of_its_oxygens_on_Si": 0.53, "share_of_its_oxygens_on_Hf": 0.53}, "Tl": {"effective_coordination_number": 2.19, "oxygen_bond_angstrom": 2.388, "share_of_its_oxygens_on_Si": 0.38, "share_of_its_oxygens_on_Hf": 0.62}}, "Si_O_Si_bridges": 46, "oxygens_on_one_Si": 4, "O_O_bonds": 0}, "structure_from_the_learned_potentials": {"cell_angstrom": [10.5, 10.5, 30.0], "elements": "Si Si O O Si O O Si O Si Si Si O O O O Si Si O O O O Si O O O O O Si O Si O O O O O Si O Si O Si O O O O O O O O O Si O Si Si Si Si O Si O O O O O Si Si O O O O O O Si O O O O O O Hf O O O O O Hf O O Hf O Hf O O Hf O O O Hf Hf O Hf Hf O O Hf O O O O Hf Hf O Hf Hf Hf O O O O Hf O O O O O O O Hf O Hf Hf O O Hf O O O O Hf Hf Hf O Hf O O Cs O Tl Tl O O Cs O Cs Tl Tl Cs", "tags": "100111101110010111010010101001011010100111000111111010001110000100111010112212212112222221111121121222211212222121211112221111112122212121211122111111111111", "positions_angstrom": [[7.309, 4.326, 12.057], [10.06, 7.42, 6.356], [2.42, 7.739, 7.494], [3.659, 8.129, 9.825], [8.56, 1.774, 12.119], [0.595, 3.433, 9.501], [6.143, 5.981, 9.91], [6.4, 3.985, 6.902], [5.676, 10.255, 10.654], [2.389, 1.427, 12.085], [7.082, 0.665, 14.347], [7.18, 6.887, 6.049], [9.618, 8.591, 7.407], [4.056, 1.278, 12.092], [2.889, 2.609, 8.418], [0.677, 9.226, 9.687], [0.564, 3.438, 11.116], [7.462, 5.091, 9.454], [6.654, 5.325, 5.959], [0.138, 4.96, 11.506], [2.307, 5.9, 5.698], [6.117, 7.909, 5.319], [4.98, 5.413, 10.925], [0.992, 3.598, 6.892], [4.168, 4.32, 10.063], [8.722, 7.001, 5.49], [9.85, 7.534, 11.379], [6.251, 1.048, 8.466], [8.091, 9.01, 7.772], [5.744, 4.755, 12.246], [3.432, 8.661, 8.344], [2.003, 0.69, 10.676], [1.934, 1.046, 13.551], [0.709, 1.144, 8.34], [7.472, 3.875, 10.522], [4.889, 4.062, 7.472], [9.453, 6.021, 11.208], [2.571, 5.163, 8.173], [4.986, 8.916, 5.944], [1.805, 7.996, 11.746], [1.509, 0.056, 9.269], [10.409, 9.95, 12.123], [0.806, 8.001, 5.452], [0.138, 6.085, 7.116], [6.625, 2.439, 6.321], [6.006, 10.409, 13.303], [7.812, 1.202, 10.793], [8.237, 5.656, 12.289], [9.993, 2.368, 11.694], [8.825, 5.908, 9.704], [3.355, 7.944, 11.384], [2.778, 10.134, 8.337], [0.41, 8.764, 11.25], [1.266, 2.675, 8.227], [3.678, 4.028, 8.538], [6.469, 0.862, 6.841], [4.05, 6.495, 11.687], [4.961, 10.436, 12.087], [7.771, 3.046, 12.847], [7.447, 4.266, 8.101], [7.717, 10.283, 6.785], [4.834, 8.659, 7.55], [3.55, 8.438, 5.257], [6.915, 0.308, 9.784], [1.484, 5.181, 6.947], [7.299, 7.582, 7.535], [1.992, 3.025, 11.78], [7.817, 9.55, 9.27], [8.458, 0.796, 13.397], [5.354, 0.035, 5.916], [4.111, 9.051, 12.299], [2.321, 7.546, 5.879], [6.151, 0.658, 17.589], [1.528, 4.442, 17.017], [3.665, 4.323, 24.692], [6.11, 7.817, 24.74], [7.749, 0.878, 21.118], [6.43, 6.065, 22.927], [7.547, 0.817, 23.207], [5.549, 5.752, 19.659], [3.709, 6.062, 22.731], [4.825, 0.572, 20.521], [2.454, 7.757, 21.099], [8.964, 9.565, 22.73], [7.547, 4.316, 23.213], [8.918, 7.818, 24.688], [3.664, 0.818, 24.682], [2.298, 7.814, 23.209], [6.105, 0.813, 24.732], [1.233, 7.657, 19.24], [5.479, 2.924, 19.746], [10.176, 0.606, 20.378], [8.853, 9.564, 20.356], [6.976, 9.568, 19.451], [8.912, 0.819, 24.684], [8.201, 6.323, 18.845], [7.478, 9.708, 17.314], [10.212, 6.065, 24.316], [10.19, 8.022, 20.479], [2.298, 4.316, 23.214], [4.963, 9.563, 24.311], [6.429, 2.567, 22.925], [1.184, 9.566, 22.929], [1.69, 4.32, 18.935], [9.195, 9.47, 18.32], [6.109, 4.312, 24.743], [2.782, 6.203, 18.926], [8.957, 2.57, 22.731], [4.961, 6.064, 24.319], [2.295, 0.817, 23.212], [3.708, 2.573, 22.733], [9.115, 6.123, 20.574], [7.55, 7.815, 23.213], [3.833, 2.446, 20.625], [1.179, 6.065, 22.922], [2.404, 0.878, 21.099], [7.579, 9.959, 15.333], [0.91, 7.535, 17.335], [9.116, 2.472, 20.554], [8.916, 4.323, 24.689], [3.711, 9.563, 22.727], [1.178, 2.566, 22.922], [2.162, 9.586, 19.126], [4.793, 8.11, 20.204], [2.875, 4.344, 20.922], [0.374, 5.703, 19.691], [1.206, 1.036, 19.098], [7.713, 7.697, 21.056], [10.211, 9.564, 24.318], [3.918, 6.209, 20.584], [0.86, 7.813, 24.739], [0.854, 0.817, 24.741], [4.96, 2.566, 24.318], [2.754, 2.464, 18.939], [0.859, 4.313, 24.739], [8.289, 4.311, 21.042], [3.668, 7.816, 24.681], [3.514, 9.586, 20.655], [10.209, 2.566, 24.316], [6.541, 7.449, 19.278], [6.518, 7.981, 17.322], [6.455, 1.198, 19.456], [6.434, 9.564, 22.919], [8.958, 6.067, 22.731], [4.009, 3.358, 14.333], [8.118, 2.226, 18.917], [0.211, 9.927, 14.381], [0.018, 2.744, 15.89], [6.407, 1.92, 14.988], [0.914, 1.107, 17.24], [6.697, 4.005, 17.196], [0.319, 2.968, 19.595], [3.511, 10.488, 16.149], [2.605, 6.399, 16.235], [9.382, 6.742, 16.614], [6.441, 7.53, 14.057]]}, "structure_after_r2SCAN": {"cell_angstrom": [10.5, 10.5, 30.0], "elements": "Si Si O O Si O O Si O Si Si Si O O O O Si Si O O O O Si O O O O O Si O Si O O O O O Si O Si O Si O O O O O O O O O Si O Si Si Si Si O Si O O O O O Si Si O O O O O O Si O O O O O O Hf O O O O O Hf O O Hf O Hf O O Hf O O O Hf Hf O Hf Hf O O Hf O O O O Hf Hf O Hf Hf Hf O O O O Hf O O O O O O O Hf O Hf Hf O O Hf O O O O Hf Hf Hf O Hf O O Cs O Tl Tl O O Cs O Cs Tl Tl Cs", "tags": "100111101110010111010010101001011010100111000111111010001110000100111010112212212112222221111121121222211212222121211112221111112122212121211122111111111111", "positions_angstrom": [[7.283, 4.266, 12.071], [10.06, 7.42, 6.356], [2.42, 7.739, 7.494], [3.657, 8.105, 9.813], [8.53, 1.711, 12.171], [0.598, 3.4, 9.526], [6.139, 5.947, 9.928], [6.4, 3.985, 6.902], [5.651, 10.219, 10.64], [2.402, 1.364, 12.087], [7.057, 0.541, 14.405], [7.18, 6.887, 6.049], [9.618, 8.591, 7.407], [4.069, 1.228, 12.101], [2.889, 2.609, 8.418], [0.647, 9.222, 9.684], [0.548, 3.38, 11.146], [7.453, 5.048, 9.479], [6.654, 5.325, 5.959], [0.145, 4.909, 11.544], [2.307, 5.9, 5.698], [6.117, 7.909, 5.319], [4.971, 5.376, 10.937], [0.992, 3.598, 6.892], [4.165, 4.288, 10.064], [8.722, 7.001, 5.49], [9.844, 7.483, 11.378], [6.251, 1.048, 8.466], [8.091, 9.01, 7.772], [5.722, 4.715, 12.26], [3.432, 8.661, 8.344], [2.014, 0.654, 10.669], [1.956, 0.926, 13.537], [0.709, 1.144, 8.34], [7.429, 3.821, 10.532], [4.889, 4.062, 7.472], [9.456, 5.964, 11.232], [2.571, 5.163, 8.173], [4.986, 8.916, 5.944], [1.79, 7.968, 11.714], [1.496, 0.043, 9.266], [10.39, 9.902, 12.139], [0.806, 8.001, 5.452], [0.138, 6.085, 7.116], [6.625, 2.439, 6.321], [6.019, 10.309, 13.303], [7.785, 1.154, 10.834], [8.232, 5.583, 12.3], [9.95, 2.332, 11.723], [8.832, 5.83, 9.729], [3.342, 7.909, 11.369], [2.778, 10.134, 8.337], [0.388, 8.73, 11.244], [1.266, 2.675, 8.227], [3.678, 4.028, 8.538], [6.469, 0.862, 6.841], [4.017, 6.453, 11.673], [4.965, 10.377, 12.095], [7.709, 2.979, 12.871], [7.447, 4.266, 8.101], [7.717, 10.283, 6.785], [4.834, 8.659, 7.55], [3.55, 8.438, 5.257], [6.895, 0.289, 9.794], [1.484, 5.181, 6.947], [7.299, 7.582, 7.535], [1.972, 2.954, 11.809], [7.809, 9.544, 9.266], [8.436, 0.738, 13.46], [5.354, 0.035, 5.916], [4.098, 9.004, 12.291], [2.321, 7.546, 5.879], [6.199, 0.475, 17.727], [1.588, 4.187, 17.217], [3.816, 4.1, 24.856], [6.262, 7.594, 24.903], [7.858, 0.659, 21.26], [6.582, 5.842, 23.091], [7.698, 0.594, 23.371], [5.664, 5.539, 19.817], [3.861, 5.839, 22.895], [4.944, 0.355, 20.678], [2.578, 7.535, 21.264], [9.115, 9.342, 22.894], [7.699, 4.093, 23.377], [9.069, 7.594, 24.852], [3.815, 0.595, 24.846], [2.45, 7.591, 23.373], [6.257, 0.589, 24.896], [1.362, 7.421, 19.425], [5.583, 2.712, 19.912], [10.269, 0.369, 20.489], [8.937, 9.345, 20.454], [7.05, 9.364, 19.565], [9.063, 0.596, 24.848], [8.312, 6.122, 18.985], [7.489, 9.506, 17.406], [10.363, 5.842, 24.48], [10.285, 7.823, 20.58], [2.45, 4.093, 23.377], [5.115, 9.34, 24.475], [6.58, 2.344, 23.089], [1.335, 9.342, 23.093], [1.792, 4.09, 19.132], [9.215, 9.254, 18.392], [6.261, 4.089, 24.907], [2.902, 5.959, 19.086], [9.109, 2.347, 22.895], [5.112, 5.84, 24.483], [2.447, 0.594, 23.376], [3.86, 2.35, 22.897], [9.215, 5.91, 20.723], [7.702, 7.592, 23.377], [3.949, 2.221, 20.793], [1.331, 5.841, 23.086], [2.524, 0.65, 21.264], [7.522, 9.829, 15.404], [1.01, 7.326, 17.523], [9.218, 2.254, 20.706], [9.067, 4.1, 24.853], [3.863, 9.34, 22.891], [1.33, 2.342, 23.086], [2.296, 9.355, 19.289], [4.908, 7.884, 20.363], [3.001, 4.12, 21.094], [0.491, 5.484, 19.896], [1.339, 0.8, 19.288], [7.818, 7.488, 21.196], [10.362, 9.341, 24.482], [4.038, 5.986, 20.748], [1.012, 7.59, 24.903], [1.006, 0.594, 24.904], [5.112, 2.342, 24.482], [2.868, 2.249, 19.108], [1.01, 4.09, 24.903], [8.406, 4.094, 21.205], [3.819, 7.593, 24.845], [3.649, 9.362, 20.82], [10.361, 2.343, 24.48], [6.638, 7.239, 19.411], [6.528, 7.78, 17.451], [6.558, 0.997, 19.595], [6.586, 9.341, 23.083], [9.109, 5.844, 22.894], [3.953, 3.171, 14.485], [8.215, 2.048, 19.064], [0.185, 9.936, 14.407], [-0.127, 2.522, 16.358], [6.359, 1.781, 15.052], [1.013, 0.869, 17.432], [6.686, 3.842, 17.376], [0.424, 2.736, 19.765], [3.522, 10.239, 16.296], [2.657, 6.143, 16.42], [9.439, 6.688, 16.769], [6.398, 7.408, 14.136]]}, "run_times": ["melt and quench of 2 cells with the learned potential PET-MAD, 64 runs (156 atoms): 1,880 to 4,487 s each on 4 vCPUs (AMD EPYC, Intel Xeon).", "r²SCAN relaxation, 124 runs (156 atoms): 123 to 1,184 s each on 16 vCPUs (AMD EPYC, Intel Xeon).", "HSE06 single point, 4 runs (156 atoms): 455 to 1,571 s each on 16 vCPUs (AMD EPYC, Intel Xeon)."]}